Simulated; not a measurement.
{"formula": "MnCr2S4", "space_group": "C2/m", "property": "effective masses", "method": {"name": "r²SCAN without spin–orbit coupling or phonons, as the bare bands' conductivity masses, averaged over each edge's carriers at 300 K", "program": "The DFT code and BoltzTraP2 26.3.1", "known_error": "We have no test on magnets or on bands as narrow as its electrons', whose masses depend strongly on the functional, and whose real carriers often hop as small polarons."}, "notes": ["A carrier's mass is the harmonic mean over directions.", "The distance to the next band is the least at one k-point, among the states within 0.1 eV of the edge.", "The moments are held in their order, which a real crystal may have lost at 300 K. Another order, even of nearly the same energy, can halve or double a heavy mass.", "The remaining notes are on the crystal's structure and ground state.", "A real form can lie above another if it is made at high pressure or temperature. DFT can also misrank two forms, as r²SCAN puts rutile above anatase, and hcp Co above bcc.", "r²SCAN can choose the wrong magnetic order, or give one to a crystal that really has none."], "caution": "Some of these results are doubtful; see the notes after them.", "structure": {"cell": {"a": 13.149, "b": 3.504, "c": 5.971, "beta": 117.55}, "sites": [["Mn", "2a", 0, 0, 0], ["Cr", "4i", 0.2571, 0, 0.2411], ["S", "4i", 0.1299, 0, 0.7982], ["S", "4i", 0.3597, 0, 0.6995]], "relaxed_in": "r²SCAN", "starting_structure": "a calculated one from the Materials Project"}, "values": {"electron_mass_mₑ": 3.8, "electron_masses_by_direction_mₑ": {"along a": 3.2, "along b": 3.5, "normal to the ab plane": 5.3}, "electron_density_of_states_mass_mₑ": 8.4, "effective_density_of_conduction_states_at_300_K_per_cm3": 6.1e+20, "distance_to_the_next_conduction_band_of_its_spin_eV": 0.09, "hole_mass_mₑ": 1.0, "hole_masses_by_direction_mₑ": {"along b": 0.78, "at 19° from c": 1.1, "at 19° from the normal to the bc plane": 1.6}, "hole_density_of_states_mass_mₑ": 1.0, "effective_density_of_valence_states_at_300_K_per_cm3": 2.7e+19, "distance_to_the_next_valence_band_of_its_spin_eV": 0.27}, "ground_state": {"method": "r²SCAN", "program": "dft", "energy_above_hull_meV_per_atom": 32, "magnetic_order": "antiferromagnetic"}, "notes_on_the_results": {"notes": ["The gap of these bands, 0.98 eV, is well under HSE06's, 1.87, but HSE06 can overstate the gaps of such compounds, so either may be the nearer.", "The magnetic cell is twice as large as the crystal's primitive cell. That folds the bands, so the next band can be the same one, brought from another wavevector.", "The remaining notes are on the crystal's structure and ground state.", "The crystal lies 32 meV per atom above another structure of this formula, a measured one (COD 9012044) in space group Fd-3m.", "Without a U, the gap in r²SCAN of a compound with moments on an open d shell can be several times too narrow."]}, "run_times": {"this_property": ["r²SCAN single point with band energies, 6 runs (14 atoms, 240 k-points, spin-polarised): from 10 s (bands at 1 k-point) to 36 s (bands at 320 k-points) on 16 vCPUs (AMD EPYC), summing to 2.4 min.", "BoltzTraP2, band interpolation and Boltzmann transport (14 atoms, 12 bands, 603 irreducible k-points): 9 s on 4 vCPUs (AMD EPYC).", "Together these used 40 vCPU-minutes."]}}